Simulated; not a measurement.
{"formula": "NaNd(SO4)2·H2O", "space_group": "P3_121", "property": "phonon spectrum", "method": {"name": "harmonic phonons by finite displacements in r²SCAN", "program": "Our DFT code for the forces and phonopy 4.13 for the interpolation, with our own scripts for the force constants and sums", "known_error": "In our tests of r²SCAN, 11 of 136 crystals with a measured structure had an imaginary mode, and in 7 crystals whose lowest mode was at 20i to 73i cm⁻¹, VASP's lay within 9 cm⁻¹ of it."}, "notes": ["The force constants are from frozen waves at 4 distinct wavevectors, on a superlattice that is at least 13 Å across.", "The LO–TO splitting is from Born charges and ε∞ found by perturbation theory in our DFT code with r²SCAN.", "The optical frequencies at Γ are without the shift of the longitudinal modes.", "The zone's boundary is listed only where a wave doubles the cell.", "The dispersion's lines are in the reciprocal axes of the conventional cell, and run from Γ up to the wave that doubles the primitive cell. A point with * is interpolated, which is least sure for the lowest branches, and can make a real mode imaginary. At ζ = 0 the longitudinal modes have their shift for that direction. Only the lowest and the highest modes are listed, and … stands for the rest.", "A negative frequency is an imaginary one.", "Our tests of these vibrations against measurement had no crystal with a partly filled 4f shell in the core.", "The remaining notes are on the crystal's structure and ground state.", "Nd is calculated as trivalent, with its 4f electrons held in the core, so their moment and levels are left out. Its PAW file is pslibrary's, regenerated with an added f projector that was set by agreement with VASP.", "The gap in r²SCAN is usually too narrow, but the 4f levels that are left out, above all Pr's and Tb's, can really lie inside a wide gap, and make the real one narrower still."], "caution": "Some of these results are doubtful; see the notes after them.", "structure": {"cell": {"a": 6.985, "c": 12.846}, "sites": [["Na", "3a", 0.4738, 0, "1/3"], ["Nd", "3b", 0.4356, 0, "5/6"], ["H", "6c", 0.0532, 0.9516, 0.5361], ["S", "6c", 0.0125, 0.4553, 0.4107], ["O", "3b", 0.081, 0, "5/6"], ["O", "6c", 0.1209, 0.6195, 0.8476], ["O", "6c", 0.1304, 0.391, 0.989], ["O", "6c", 0.1336, 0.6429, 0.338], ["O", "6c", 0.1653, 0.4093, 0.4708]], "relaxed_in": "r²SCAN", "starting_structure": "a measured one from the Crystallography Open Database"}, "values": {"has_imaginary_modes": true, "most_imaginary_frequency_cm-1": -156, "most_imaginary_at": "Γ", "highest_frequency_cm-1": 3794, "optical_frequencies_at_gamma_cm-1": [-156, -124, -124, 49, 52, 52, 66, 71, 71, 77, 100, 102, 102, 105, 112, 112, 121, 121, 126, 126, 129, 132, 135, 135, 144, 144, 149, 153, 153, 153, 154, 161, 161, 162, 171, 171, 177, 183, 183, 183, 190, 190, 194, 196, 200, 200, 209, 209, 212, 215, 218, 218, 226, 226, 229, 229, 229, 315, 315, 316, 328, 328, 328, 374, 374, 397, 409, 420, 420, 433, 433, 438, 440, 464, 464, 481, 486, 486, 491, 502, 502, 584, 584, 584, 598, 598, 598, 606, 606, 608, 612, 615, 615, 645, 655, 655, 663, 666, 666, 1001, 1001, 1003, 1004, 1004, 1008, 1094, 1094, 1094, 1100, 1100, 1103, 1113, 1122, 1127, 1127, 1132, 1132, 1135, 1153, 1159, 1159, 1216, 1216, 1605, 1605, 1609, 3721, 3722, 3722, 3788, 3790, 3790], "highest_longitudinal_frequency_at_gamma_cm-1": 3794, "frequencies_at_zone_boundary_cm-1": {"M": [-155, -129, -126, 37, 45, 60, 67, 71, 73, 82, 85, 89, 100, 104, 106, 108, 113, 115, 115, 122, 124, 126, 129, 139, 141, 141, 144, 147, 148, 153, 154, 156, 158, 162, 163, 164, 168, 170, 172, 175, 177, 181, 184, 188, 194, 194, 196, 198, 202, 206, 206, 210, 213, 213, 215, 217, 223, 224, 226, 230, 310, 311, 318, 330, 330, 336, 372, 374, 386, 421, 422, 428, 428, 430, 431, 440, 468, 470, 481, 486, 488, 490, 495, 501, 585, 592, 594, 597, 597, 604, 604, 607, 608, 609, 613, 618, 650, 654, 656, 660, 662, 665, 1001, 1003, 1003, 1003, 1004, 1005, 1086, 1093, 1095, 1102, 1102, 1112, 1118, 1118, 1127, 1132, 1144, 1146, 1147, 1149, 1164, 1179, 1212, 1224, 1605, 1607, 1611, 3722, 3724, 3727, 3789, 3789, 3791], "L": [-146, -146, -119, 42, 44, 61, 69, 71, 76, 80, 80, 88, 95, 104, 110, 113, 113, 116, 123, 125, 125, 128, 133, 133, 140, 140, 142, 145, 149, 150, 153, 155, 158, 160, 160, 165, 167, 170, 174, 177, 177, 178, 181, 183, 184, 193, 198, 198, 203, 206, 209, 210, 211, 214, 218, 220, 221, 224, 230, 233, 308, 314, 316, 329, 332, 336, 371, 380, 380, 424, 424, 426, 427, 430, 431, 448, 453, 475, 482, 482, 489, 494, 495, 498, 585, 591, 595, 596, 598, 602, 604, 607, 607, 609, 615, 616, 653, 656, 656, 660, 661, 663, 1002, 1002, 1003, 1003, 1004, 1004, 1086, 1093, 1096, 1101, 1101, 1112, 1121, 1122, 1127, 1129, 1133, 1138, 1148, 1151, 1169, 1190, 1208, 1224, 1604, 1609, 1610, 3722, 3722, 3728, 3789, 3790, 3790], "A": [-140, -140, -114, 32, 34, 34, 38, 54, 54, 65, 66, 66, 88, 88, 93, 105, 105, 116, 122, 122, 125, 125, 127, 127, 133, 134, 141, 141, 142, 148, 149, 150, 150, 158, 158, 161, 168, 168, 176, 177, 177, 184, 186, 186, 198, 199, 199, 201, 208, 209, 211, 211, 215, 216, 216, 228, 228, 228, 256, 256, 314, 316, 316, 326, 333, 333, 369, 387, 387, 415, 415, 422, 431, 437, 437, 452, 452, 468, 481, 481, 492, 499, 499, 499, 584, 584, 586, 594, 599, 599, 606, 606, 610, 613, 614, 614, 654, 660, 660, 665, 667, 667, 1001, 1002, 1003, 1003, 1006, 1006, 1095, 1095, 1097, 1097, 1101, 1101, 1122, 1122, 1129, 1131, 1136, 1136, 1142, 1142, 1172, 1208, 1226, 1226, 1603, 1608, 1608, 3721, 3721, 3723, 3789, 3790, 3790]}, "dispersion_cm-1": {"(ζ, 0, 0)": {"ζ = 0": [-156, -124, -123, 0, 0, 0, 49, 51, 52, 66, 71, 73, 77, 100, 102, 103, 105, "…", 3722, 3726, 3788, 3790, 3794], "ζ = 1/24*": [-156, -124, -124, -5, 10, 12, 48, 52, 53, 66, 71, 73, 78, 100, 103, 103, "…", 3722, 3726, 3788, 3790, 3794], "ζ = 1/4*": [-156, -127, -125, 29, 39, 48, 59, 65, 66, 70, 75, 81, 89, 102, 105, "…", 3723, 3727, 3788, 3790, 3793], "ζ = 1/2": [-155, -129, -126, 37, 45, 60, 67, 71, 73, 82, 85, 89, 100, 104, 106, "…", 3724, 3727, 3789, 3789, 3791]}, "(ζ, ζ, 0)": {"ζ = 0": [-156, -124, -123, 0, 0, 0, 49, 51, 52, 66, 71, 73, 77, 100, 102, 103, 105, "…", 3722, 3726, 3788, 3790, 3794], "ζ = 1/24*": [-156, -124, -124, -1, 16, 20, 48, 53, 55, 66, 72, 73, 78, 101, 103, "…", 3723, 3726, 3788, 3790, 3793], "ζ = 1/3*": [-155, -128, -128, 50, 50, 68, 70, 72, 72, 85, 85, 89, 105, 105, 107, 110, 113, 113, 122, 122, 127, 129, 129, "…", 1611, 3722, 3726, 3726, 3789, 3790, 3790], "ζ = 1/2": [-155, -129, -126, 37, 45, 60, 67, 71, 73, 82, 85, 89, 100, 104, 106, "…", 3724, 3727, 3789, 3789, 3791]}, "(0, 0, ζ)": {"ζ = 0": [-147, -124, -124, 0, 0, 0, 51, 51, 52, 66, 71, 71, 77, 100, 102, 102, 111, 112, 112, 121, 121, 126, 126, 129, "…", 1609, 3721, 3722, 3722, 3790, 3790, 3791], "ζ = 1/4*": [-145, -132, -117, 18, 18, 34, 48, 48, 52, 62, 66, 75, 80, 96, 102, 102, "…", 3722, 3723, 3789, 3790, 3791], "ζ = 1/2": [-140, -140, -114, 32, 34, 34, 38, 54, 54, 65, 66, 66, 88, 88, 93, 105, 105, 116, 122, 122, 125, 125, 127, 127, "…", 1608, 1608, 3721, 3721, 3723, 3789, 3790, 3790]}}, "density_of_states": {"bin_width_cm-1": 200, "percent_of_modes": [33, 16, 15, 10, 0, 16, 2, 0, 2, 0, 0, 0, 0, 0, 0, 0, 0, 0, 4], "percent_imaginary": 2.2}, "mean_frequency_cm-1": null, "zero_point_energy_meV_per_atom": null, "vibrational_entropy_J_per_K_mol_atoms": null, "isochoric_heat_capacity_J_per_K_mol_atoms": null}, "ground_state": {"method": "r²SCAN", "program": "our DFT code", "energy_above_hull_meV_per_atom": 0, "magnetic_order_without_4f_moments": "none"}, "notes_on_the_results": {"notes": ["There are imaginary modes at 4 of the 4 wavevectors that were calculated. The lowest calculated mode is 156i cm⁻¹ at Γ. It has 49% of its kinetic energy on H and 47% on O. H moves furthest. So the crystal would distort at 0 K, unless zero-point motion prevents it. Heat can make such a structure stable, which harmonic phonons can't show.", "The sums over the modes don't count as values, since they need every mode to be real. With every imaginary mode, which is 2.2% of all, taken as a real one of the same size, the sums over the zone give a mean frequency of 622 cm⁻¹, a zero-point energy of 115.6 meV per atom, and at 298 K an entropy of 18.7 and a heat capacity of 16.1 J/(K·mol of atoms). The lowest gap in the spectrum runs from 267 to 307 cm⁻¹."]}, "run_times": {"this_property": ["Our DFT code, r²SCAN single point (45 atoms, 24 k-points): 47 s on 4 vCPUs (AMD EPYC).", "Our DFT code, r²SCAN single point, 209 runs: from 15 s (45 atoms, 24 k-points) to 57 s (90 atoms, 12 k-points) on 16 vCPUs (AMD EPYC), summing to 1.9 h.", "Our DFT code, r²SCAN DFPT permittivity and Born charges with their ground state (45 atoms, 36 k-points): 6.1 min on 16 vCPUs (AMD EPYC).", "phonopy, phonon spectrum and thermal properties from given force constants (45 atoms): 16 s on 4 vCPUs (AMD EPYC).", "phonopy, phonon density of states from given force constants (45 atoms): 6 s on 4 vCPUs (AMD EPYC).", "phonopy, phonon dispersion from given force constants (45 atoms): 2 s on 4 vCPUs (AMD EPYC).", "Together these used 31 vCPU-hours."]}}